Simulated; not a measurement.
{"formula": "Zn5Se4S", "space_group": "R3m", "property": "point defect", "of": {"defect": "Tm on Zn's site", "site": ["Zn", "3a", 0, 0, 0]}, "method": {"name": "HSE06 supercell at one k-point, with the atoms held where r²SCAN left them after a search in PBEsol, and corrected for its size, with the 4f electrons of Tm held in the core, as many as Tm³⁺ has", "program": "VASP 6.6.1, with our DFT code for the band gap and the permittivities, and pydefect 0.10.1 for the correction", "known_error": "This sort of defect wasn't checked systematically, but donors' levels deeper than 0.1 eV were 0.3 eV from measured ones on average, and anion vacancies' 0.5 eV; any level at which the 4f shell of Tm gains or loses an electron is missing, and so is any charge that needs one."}, "notes": ["The 4f electrons of Tm are held in the core, so any band edge, level or trapping that they would bring is left out.", "Only the nearest neighbours are listed, so longer bonds may be left out.", "The remaining notes are on the crystal's structure and ground state.", "The gap in r²SCAN is typically 20 to 30% too narrow, by our tests."], "caution": "Some of these results are doubtful; see the notes after them.", "structure": {"cell": {"a": 3.967, "c": 48.6}, "sites": [["Zn", "3a", 0, 0, 0], ["Zn", "3a", 0, 0, 0.1978], ["Zn", "3a", 0, 0, 0.3956], ["Zn", "3a", 0, 0, 0.5988], ["Zn", "3a", 0, 0, 0.7968], ["Se", "3a", 0, 0, 0.1474], ["Se", "3a", 0, 0, 0.5484], ["Se", "3a", 0, 0, 0.7464], ["Se", "3a", 0, 0, 0.9495], ["S", "3a", 0, 0, 0.3476]], "relaxed_in": "r²SCAN", "starting_structure": "a calculated one from the Materials Project"}, "values": {"host_band_gap_eV": 2.45, "stable_charges": [1, 0], "transition_levels": [{"charges": "+1/0", "above_valence_band_eV": 2.43, "below_conduction_band_eV": 0.02, "kind": "shallow donor"}]}, "ground_state": {"method": "r²SCAN", "program": "our DFT code", "energy_above_hull_meV_per_atom": 8, "magnetic_order": "none"}, "repeats": [{"of": "the study of a defect in HSE06", "report": ["Our DFT code repeated one HSE06 run for each charge that counts, on the structure that was picked from VASP's runs, with other PAW files. Counting from the valence-band top, it has (+1/0) shallow, about 0.024 eV from the conduction-band bottom by a hydrogen-like model (shallow, about 0.024 eV from the conduction-band bottom by a hydrogen-like model). VASP's values are in brackets. Any hydrogen-like estimate comes from our DFT code's own mass. The gap, the step from the supercell's k-point to the true valence-band top and the permittivity weren't repeated. Our DFT code's orbitals weren't examined, so VASP's runs decide which states count. A shallow level is a hydrogen-like estimate, and the search for a deeper state wasn't repeated. The f projector that our DFT code uses for Tm was set by agreement with VASP, so this repeat isn't wholly independent.", "VASP finds no acceptor level, and the states that our DFT code repeated give none."], "run_times": {"this_calculation": ["Our DFT code, HSE06 single point, 3 runs (70 atoms, 1 k-point): from 10 min (charged cell) to 27 min (spin-polarised) on 16 vCPUs (AMD EPYC), summing to 50 min.", "Our DFT code, HSE06 single point (70 atoms, 1 k-point): 2.0 min on 16 vCPUs (AMD EPYC).", "pydefect, finite-size charge corrections, 2 runs: 2 to 4 s each on 4 vCPUs (AMD EPYC).", "Our DFT code, r²SCAN single point with band energies (10 atoms, 100 k-points, bands at 26 k-points): 17 s on 4 vCPUs (AMD EPYC).", "Together these used 14 vCPU-hours."]}}], "notes_on_the_results": {"notes": ["Charges from +1 to −1 were calculated, in a supercell of 70 atoms whose images lie 10.5 Å apart. There, at one mean-value k-point, away from Γ, VASP relaxed twelve defect structures with PBEsol, and then, with r²SCAN, the best at each charge that the defect held. A relaxation stops, often at its first step in the second functional, once it is predicted to gain under 4 meV more in the first or 8 meV in the second, and that gain is counted. One that runs out of steps may have up to 50 meV left. The size correction (after Kumagai and Oba) uses a static permittivity of 9.3 to 9.4 by axis. Of three sites it is on the one that is lowest at a charge of +1, by 0.52 and 0.53 eV in PBEsol. Its other charges were started only there, and on another site its levels may differ. Of the five sites that Zn has, only three were calculated.", "VASP then ran HSE06 on three of the defect's structures and on the perfect cell, with the atoms held. Those are the states that were stable in r²SCAN or might become so, and the hybrid hasn't tested any other charge. The valence-band top is the perfect cell's highest level, moved by r²SCAN's step from its k-point to the true top, and the gap of 2.5 eV is HSE06's by our DFT code.", "As the Fermi level rises through the gap, the defect's charge goes from +1 to 0. (+1/0) is shallow: no deeper state of its electron was found, and a hydrogen-like model with a calculated band mass of 0.15 free-electron masses binds it by roughly 0.024 eV. No negative state was found to be stable in the gap (though the crossing (+1/−1) lies only 0.36 eV inside the conduction band).", "Counting from the valence-band top, the study from r²SCAN's energies, in the same gap, has (+1/0) shallow, about 0.024 eV from the conduction-band bottom by a hydrogen-like model.", "At a charge of +1, it has 3 S at 2.58 Å and 1 Se at 2.68 Å, where Zn had 3 S at 2.39 Å and 1 Se at 2.46 Å.", "A shallow level's depth isn't the hybrid's own, since the model takes its mass and permittivity from the study in r²SCAN. HSE06 often makes so wide a gap too narrow, by a few tenths of an eV or, in the widest, by over 2 eV, so levels may lie further from one edge or both than is given, and one just inside the true gap may be missed."]}, "run_times": {"this_property": ["Our DFT code, r²SCAN single point (10 atoms, 49 k-points): 9 s on 4 vCPUs (AMD EPYC).", "Our DFT code, HSE06 single point (10 atoms, 49 k-points): 25 s on 16 vCPUs (AMD EPYC).", "Our DFT code, r²SCAN single point with band energies (10 atoms, 100 k-points, bands at 4 k-points): 13 s on 4 vCPUs (AMD EPYC).", "Our DFT code, r²SCAN DFPT Γ-point phonons, permittivity and Born charges with their ground state (10 atoms, 100 k-points, further k-points of its own for the field's response): 76 s on 16 vCPUs (AMD EPYC).", "pydefect, finite-size charge corrections, 18 runs: 2 to 4 s each on 4 vCPUs (AMD EPYC), summing to 47 s.", "Its runs, timed or not, include those on the perfect crystal, and the semilocal search for the defect's structures."]}}